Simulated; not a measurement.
{"formula": "ZrS3", "space_group": "P2_1/m", "property": "relaxed structure and ground state", "method": {"name": "optB86b-vdW", "program": "VASP 6.6.1", "in_general": "The crystal is relaxed with density functional theory in VASP, a plane-wave PAW code, using optB86b-vdW, a nonlocal van der Waals functional, with spin. DFT starts from a learned potential's guess (PET-MAD or PET-OMat) where that lies near the starting structure, and from the starting structure too where the guess goes far. A few collinear magnetic orders are tried wherever a moment survives, and the relaxation keeps the starting symmetry unless such an order lowers it. All this is at 0 K, for perfectly ordered crystals, without zero-point energy, spin–orbit coupling or a Hubbard U. VASP gives the energies, forces and stresses, and our own optimiser moves the atoms and the cell, with the stress corrected for the finite cutoff."}, "structure": {"cell": {"a": 5.134, "b": 3.623, "c": 8.994, "beta": 97.17}, "sites": [["Zr", "2e", 0.2162, 0.25, 0.345], ["S", "2e", 0.0287, 0.25, 0.8288], ["S", "2e", 0.622, 0.25, 0.8328], ["S", "2e", 0.7376, 0.25, 0.4447]], "relaxed_in": "optB86b-vdW", "starting_structure": "a calculated one from the Materials Project", "before_relaxation": {"space_group": "P2_1/m", "cell": {"a": 5.178, "b": 3.652, "c": 9.198, "beta": 97.42}, "sites": [["Zr", "2e", 0.2152, 0.25, 0.3482], ["S", "2e", 0.0234, 0.25, 0.8238], ["S", "2e", 0.6257, 0.25, 0.8241], ["S", "2e", 0.7379, 0.25, 0.4472]]}}, "values": {"volume_Å3_per_atom": 20.75, "density_g_per_cm3": 3.75, "formation_energy_eV_per_atom": -1.333, "band_gap_eV": 1.06, "least_direct_gap_eV": 1.2, "magnetic_order": "none"}, "notes_on_the_results": {"notes": ["Relaxed ZrS₃: space group P2_1/m, 8 atoms in the primitive cell, 20.75 Å³ per atom, 3.75 g/cm³", "Neighbours: Zr has 8 S at 2.61 to 2.72 Å. S1 has 1 S at 2.09 Å and 2 Zr at 2.61 Å. S2 has 1 S at 2.09 Å and 2 Zr at 2.62 Å. S3 has 4 Zr (2 at 2.61, 1 at 2.71 and 1 at 2.72 Å). The shortest Zr–Zr distance is 3.62 Å.", "The strongest bonds, judged by their lengths, form layers, and the shortest contact between those is S–S at 3.62 Å.", "Formation energy: −1.333 eV per atom, from hcp Zr (space group P6_3/mmc) and orthorhombic S₈ (space group Fddd).", "Magnetism: no moments survive from a start with parallel spins.", "Band gap (optB86b-vdW): 1.06 eV, indirect, from a point near k = (0.2, 0, −0.04) to the zone-boundary point k = (0, 0, 0.5). The least direct gap is 1.20 eV, at the zone-boundary point k = (0, 0, 0.5). Here k is in the reciprocal axes of the conventional cell."]}, "run_times": {"this_calculation": ["VASP, optB86b-vdW single point (8 atoms, 32 k-points, spin-polarised, light settings): 52 s on 16 vCPUs (Intel Xeon).", "The learned potential PET-OMat, finite-difference Hessian to precondition DFT's relaxation, 2 runs (8 atoms): 10 s each on 4 vCPUs (AMD EPYC).", "VASP, optB86b-vdW relaxation, 2 runs (8 atoms): 2.4 min (120 k-points, 3 steps) and 2.4 min (32 k-points, 5 steps) on 16 vCPUs.", "VASP, optB86b-vdW single point with band energies (8 atoms, 60 k-points, bands at 206 k-points): 1.9 min on 16 vCPUs (Intel Xeon).", "Together these used 2.0 vCPU-hours."]}}